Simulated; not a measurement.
{"formula": "YNiRu2B", "space_group": "P4/mmm", "property": "electric field gradients and quadrupole couplings", "method": {"name": "r²SCAN", "program": "our DFT code", "known_error": "In our tests on 74 crystals, none a known magnet or with a U, 83 quadrupole couplings lay typically 10% from the measured ones, but small ones can be far off, and in four salts with nearly degenerate d orbitals Fe's Mössbauer splittings were mostly 1.6 to 3 times too large."}, "notes": ["The gradients are for atoms at rest. Vzz is the tensor's principal value of largest size. A coupling is the size of eQVzz/h, for the isotope's tabulated quadrupole moment Q (Stone, IAEA, INDC(NDS)-0833, 2021).", "The gradient at Ni is less sure than the known error says. In our repeats of gradients over 0.3 × 10²¹ V/m² that passed our other checks, our DFT code's and VASP's sizes differed by over a quarter at 17 of 48 sites of Ni and 12 of 44 of Ir, against 4% of all others.", "The gradients are those of the magnetic state, whose order, uneven filling of the orbitals or slight distortion can give a site a gradient or an asymmetry that the structure's symmetry forbids. Where it makes a site's atoms differ, the largest is given. An NQR line leaves out the hyperfine field of that order, which would split it."], "caution": "Some of these results are doubtful; see the notes after them.", "structure": {"cell": {"a": 4.194, "c": 3.951}, "sites": [["Y", "1a", 0, 0, 0], ["Ni", "1c", 0.5, 0.5, 0], ["Ru", "2e", 0, 0.5, 0.5], ["B", "1d", 0.5, 0.5, 0.5]], "relaxed_in": "r²SCAN", "starting_structure": "a calculated one from the Alexandria database"}, "values": {"sites": {"Y": {"Vzz_1e21_V_per_m2": -1.29, "asymmetry": 0.0}, "Ni": {"Vzz_1e21_V_per_m2": 1.07, "asymmetry": 0.0, "isotope": "61Ni", "quadrupole_coupling_size_MHz": 4.21, "highest_NQR_line_MHz": 2.1}, "Ru": {"Vzz_1e21_V_per_m2": -9.81, "asymmetry": 0.83, "isotope": "101Ru", "quadrupole_coupling_size_MHz": 109, "highest_NQR_line_MHz": 29.7}, "B": {"Vzz_1e21_V_per_m2": 0.26, "asymmetry": 0.0, "Vzz_axis": "along c (towards a neighbouring Ni)", "isotope": "11B", "quadrupole_coupling_size_MHz": 0.26, "highest_NQR_line_MHz": 0.13}}}, "ground_state": {"method": "r²SCAN", "program": "our DFT code", "energy_above_hull_meV_per_atom": 70, "magnetic_order": "ferromagnetic", "kind_of_order_is_decided_in_this_method": false}, "notes_on_the_results": {"notes": ["By Löwdin's projections, B's p orbital along the axis of Vzz holds 0.91 electrons, and the two across it 0.91 each on average. These counts move charge from anions to cations, so they compare only between sites with like neighbours, and to about 0.03 electron. In our tests an imbalance of under 0.2 electron followed the gradient poorly.", "At Y, Ni and Ru, a coarser mesh of k-points may change the gradient by up to a quarter, or by 0.04 × 10²¹ V/m² where it is small.", "Where the asymmetry is near 1, Vzz's sign and axis say little.", "The remaining notes are on the crystal's structure and ground state.", "The magnetic order is undecided, since the lowest states are too close to rank with confidence. DFT often gives a metal weak moments that the real one lacks, so this one's may not be real."]}, "run_times": {"this_property": ["Our DFT code, r²SCAN single point with electric field gradients (5 atoms, 5,488 k-points, spin-polarised): 35 s on 16 vCPUs (AMD EPYC).", "Our DFT code, r²SCAN single point with electric field gradients (5 atoms, 2,592 k-points, spin-polarised): 65 s on 4 vCPUs (AMD EPYC).", "Our DFT code, r²SCAN single point (5 atoms, 1,296 k-points, spin-polarised): 44 s on 4 vCPUs (AMD EPYC).", "Together these used 17 vCPU-minutes."]}}